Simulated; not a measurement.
{"film": "amorphous In₂O₃", "defect": "one added H", "series": "Added H atoms in amorphous In₂O₃, from site to site", "method": "Plane-wave PAW DFT in our DFT code, at the one k-point (¼, ¼, ¼) and at the film's own fixed lattice. r²SCAN found the structures, with the middle of a smooth cutoff at 330 eV in the searches and then at 540 eV. HSE06, DD-PBE0 and HISS are single points at those structures, at 510 eV. DD-PBE0 has 1/ε∞ = 0.243 of exact exchange, by the film's calculated ε∞, and HISS is a double range-separated hybrid. An even number of electrons was relaxed without spin, and then tested for a lower magnetic state in r²SCAN, but in the hybrids only at saddles with a narrow gap. \"HSE06, relaxed\" is no single point, but has each structure converged again in HSE06. At each charge DFT relaxed starting structures about the site, and for a full shell that stayed there a learned potential proposed more. The lowest form at the site was taken, which needn't be the lowest in the cell. Where hops were searched, it then settled, step by step, into any lower minimum that it reaches with its electrons kept, either over less than 0.2 eV or, if that minimum is no hop away, by a way no higher than its lowest hop. Values are for the settled form unless they say otherwise. H was searched throughout one sphere, of radius 3.5 Å about an O, so its forms lie at different places. At +1 it's a hydroxyl. At −1 it was searched as H⁻ on metal, and separately as a hydroxyl beside two electrons that metals trap within 4.2 Å of the H, and a level takes the lower of those in each method unless it says otherwise. That second search mostly began by drawing two metals together as the O between them made way. It had no learned potential, hops or settling, so how fast its form arises is unknown, and charge 0 wasn't started from it. A hop moves an O or H by over 1.5 Å to another site, or changes what an H is bonded to. It keeps any trapped electrons at every minimum and saddle on its way, and in r²SCAN has a barrier back of at least 0.15 eV. Its barrier is r²SCAN's highest saddle over the start, with no zero-point energy or correction for images. Where it has several, those within 0.1 eV of that one were tested too, and some lower ones, as where its prefactor is large. Its rate adds the waiting time over any of them that lengthens the wait by a quarter or more in some method. An untested one may still be the slowest. A rate is along that one way, and counts no time in any minimum but the start. A hop's end may fall further. A single hop may be undone, so these aren't the activation energies of diffusion. Climbing-image nudged elastic bands (NEBs) ran towards the likeliest neighbouring minima. A saddle was sought at each hump, and any that converged was relaxed down both sides, until saddles, or NEBs with no hump, joined the two ends, or a few rounds had run. The lowest hops found are given, with each sort of end in turn. Rates are from harmonic transition-state theory with quantum modes and no thermal expansion, times Skodje and Truhlar's tunnelling factor for a parabolic barrier. A prefactor is one saddle's rate divided by exp(−barrier/kT), so it includes the zero-point energy, which the barrier leaves out. Every method's rate has r²SCAN's prefactor, in which any other mode within 15 cm⁻¹ of zero counts as 15. The modes are the whole cell's, at the lower cutoff. Structures and charges are r²SCAN's. In, Ga and Zn count as bonded to O within 2.65, 2.35 and 2.5 Å, and to H within 2.45, 2.2 and 2.25. A bond to O is broken or made if it passes that by 0.15 Å on both sides. Coordinates are in Å from the O, the vacant site, the H or the middle of two H.", "film's_making": "The film is modelled by 7 cubic, periodic and stoichiometric cells of 180 atoms, with no surface and no hydrogen of their own. A learned potential cooled each from a melt, at 30 K/ps from 1,900 to 700 K, at no pressure. Most compositions were cooled more slowly, but those like this one then tend to crystallise. 5 more of this film's cells were dropped for beginning to crystallise. r²SCAN relaxed the cells to zero pressure, though a cube keeps a shear stress of about 1 GPa, and aged them: it put a vacancy (neutral, and +2) or a proton at each O, or a hydride beside each metal atom, relaxed, undid that and relaxed again, and kept any form that was over 0.04 eV lower with no O–O or metal–metal bond. A wider search can still find lower ones. A sputtered or ALD film isn't made so, and its structure may differ.", "known_errors": "At 34 sites r²SCAN's search was repeated with twice the effort and another seed. Of their 50 lowest barriers, 37 stayed within 0.05 eV. The rest moved by a median of 24%, and three several-fold, mostly as the defect began in another form. At the full cutoff and with opposite finite differences, 12 hops' r²SCAN prefactors moved by 0.08 of a decade (root mean square; 20%), but the harmonic approximation itself wasn't tested. Converged again in cells eight times as large, in r²SCAN at the lower cutoff, 61 barriers moved by 0.10 eV (root mean square; 12% of their mean), and most where the defect rearranges the film widely. Nine more had saddles whose filled level lay over r²SCAN's conduction edge or within 0.3 eV of it, and at least four of those ionised. Even with their electrons kept at the defect, the nine fell by 25% on average (17% in HSE06 at those structures), and two by over 75%. At the same structures, 31 r²SCAN barriers differed in VASP by 0.05 eV (root mean square; 6%). Against the RPA at the same structures, 36 barriers of defects with H were on average 12% lower in r²SCAN, and 7 to 8% in HSE06 and DD-PBE0, while HISS's scattered by 12%. For 24 of bare vacancies, the root mean square difference was 5% in HSE06 and DD-PBE0, 10% in r²SCAN and 14% in HISS. ", "lab_check": "We found no measurement of single hops in a film, or of H⁻'s, so only H⁺'s long-range diffusion was tested. For H⁺ in crystalline In₂O₃, HSE06's diffusivity at 450 °C was 6 times the measured one, within our bar of 30 times, but its activation energy was 44% (0.21 eV) too high, which misses our bar of 25%. In amorphous InGaZnO₄, HSE06's diffusivity (a geometric mean of eight cells) was off from four measured ones by a factor of 12 (from the logarithms' root mean square), within the bar of 30, being about 12 times too low at 100 °C and 19 times too high at 400. Its activation energy was 54% (0.44 eV) over the slope through those four, which misses the bar of 25%, and the other methods' were 46 to 68% over. The search was widened after the first comparison, in which HSE06 had a factor of 14 and 61%. The four are from one study, by way of a later paper's figure, of films rich in H whose ratio we took to be 1:1:1, and don't lie on one line: deuterium's slope up to 200 °C is 0.89 eV, and H's from 300 °C is 1.29. In crystalline ZnO, where we set no bar as measured slopes disagree, HSE06's diffusivity at 300 °C was about 85 times two measured ones, which traps may lower. Models of films' anneals and transistors' drift that were built on like calculations have missed their tests against measurements.", "cell": {"atoms": "In72 O108", "side_Å": 13.45, "film's_density_g/cm³": 6.77}, "site": "cell 6, site 78, an O that was chosen at random, apart from its cell's others", "charges": [{"charge": "+1", "start": {"hydrogen_is": "a hydroxyl", "hydrogen": [{"nearest_O_Å": 0.992, "next_O_Å": 1.74, "between_those_O_Å": 2.7, "nearest_O's_metals": "In at 2.15 Å (6 O), In at 2.25 Å (6 O), In at 2.27 Å (6 O)", "Bader_charge_e": 0.6}]}, "search": "19 relaxations at neighbouring places, 33 NEBs and 33 saddles", "hops": [{"hop": "the proton moves to another O", "saddles_on_the_way": 2, "H_moves_Å": [2.19], "film's_change": {"furthest_move": "O by 0.65 Å", "move_over_0.5_Å": "1 O", "bonds_broken": "1 In–O"}, "saddle": {"its_unstable_mode_moves_most": "H", "hydrogen": [{"nearest_O_Å": 1.208, "next_O_Å": 1.22, "between_those_O_Å": 2.39, "nearest_O's_metals": "In at 2.06 Å (5 O), In at 2.23 Å (6 O), In at 2.24 Å (6 O)", "Bader_charge_e": 0.6}], "atoms_within_3.5_Å_of_the_moving_H_xyz": "H 0.00 0.00 0.00; O -1.05 -0.59 -0.08; O 0.99 0.63 -0.33; In -0.89 0.90 -1.74; In -0.01 -2.34 -0.43; O 1.24 -1.88 1.23; O -1.64 1.98 0.01; In 2.20 0.38 1.32; In -2.28 0.53 1.40; O -0.79 1.34 2.73; O -0.05 -0.42 -3.16; O 1.92 -2.29 -1.44; In 2.04 2.26 -1.36; In -0.36 3.06 1.36", "imaginary_wavenumber_cm⁻¹": 796}, "end": {"hydrogen_is": "a hydroxyl", "hydrogen": [{"nearest_O_Å": 0.98, "next_O_Å": 1.91, "between_those_O_Å": 2.68, "nearest_O's_metals": "In at 2.14 Å (6 O), In at 2.34 Å (6 O), In at 2.36 Å (6 O)", "Bader_charge_e": 0.58}]}, "end_over_the_start_eV": {"r²SCAN": 0.58, "HSE06": 0.48, "DD-PBE0": 0.49, "HISS": 0.39, "HSE06, relaxed": 0.49}, "barrier_eV": {"r²SCAN": 0.77, "HSE06": 0.69, "DD-PBE0": 0.7, "HISS": 0.66, "HSE06, relaxed": 0.7}, "barrier's_range_across_methods": {"eV": 0.11, "percent_of_their_mean": 16}, "zero-point_change_eV": -0.09, "other_saddles_that_slow_it": [{"over_r²SCAN's_highest_eV": {"r²SCAN": -0.09, "HSE06": -0.04, "DD-PBE0": -0.05, "HISS": -0.03}, "imaginary_wavenumber_cm⁻¹": 257, "zero-point_change_eV": -0.03, "prefactor_THz": {"100 °C": 34.0, "250 °C": 32.0, "400 °C": 32.0}}], "rates": {"100 °C": {"prefactor_THz": 52.0, "log10_of_the_rate_per_second": {"r²SCAN": 3.3, "HSE06": 4.2, "DD-PBE0": 4.1, "HISS": 4.6, "HSE06, relaxed": 4.1}, "range_in_decades": 1.3, "H's_rate_over_D's": 3.6}, "250 °C": {"prefactor_THz": 20.0, "log10_of_the_rate_per_second": {"r²SCAN": 5.8, "HSE06": 6.5, "DD-PBE0": 6.4, "HISS": 6.8, "HSE06, relaxed": 6.4}, "range_in_decades": 1.0, "H's_rate_over_D's": 2.5}, "400 °C": {"prefactor_THz": 12.0, "log10_of_the_rate_per_second": {"r²SCAN": 7.3, "HSE06": 7.8, "DD-PBE0": 7.7, "HISS": 8.1, "HSE06, relaxed": 7.7}, "range_in_decades": 0.8, "H's_rate_over_D's": 2.1}}, "notes": ["Its rates, and H's over D's (in r²SCAN), count the other saddle given too, while the barrier and the prefactor beside them are those of r²SCAN's highest alone. A height over it is from single points at both saddles, as the search left them, with spin tested only at a narrow gap. Relaxed HSE06 takes HSE06's."]}, {"hop": "the proton moves to another O", "saddles_on_the_way": 1, "H_moves_Å": [1.7], "film's_change": {"furthest_move": "In by 0.23 Å"}, "saddle": {"its_unstable_mode_moves_most": "H", "hydrogen": [{"nearest_O_Å": 1.21, "next_O_Å": 1.27, "between_those_O_Å": 2.41, "nearest_O's_metals": "In at 2.21 Å (6 O), In at 2.25 Å (6 O), In at 2.28 Å (6 O)", "Bader_charge_e": 0.6}], "atoms_within_3.5_Å_of_the_moving_H_xyz": "H 0.00 0.00 0.00; O -0.61 -0.28 -1.01; O 0.16 0.60 1.11; In -1.98 0.80 0.47; O 1.20 -2.05 0.64; O 2.09 0.97 -0.99; In 1.26 2.44 0.45; In -0.80 -2.09 1.66; In 0.80 0.32 -2.65; In 2.81 -0.90 -0.40; O -2.38 -0.78 1.89; In 0.48 -2.87 -1.25; In 1.33 0.40 2.91; In -2.25 -1.52 -1.82; O 1.86 -1.59 -2.19; O -1.41 -2.96 -0.24; O -0.38 3.25 -0.36", "imaginary_wavenumber_cm⁻¹": 1159}, "end": {"hydrogen_is": "a hydroxyl", "hydrogen": [{"nearest_O_Å": 0.978, "next_O_Å": 2.1, "between_those_O_Å": 3.03, "nearest_O's_metals": "In at 2.23 Å (6 O), In at 2.27 Å (6 O), In at 2.33 Å (6 O)", "Bader_charge_e": 0.57}]}, "end_over_the_start_eV": {"r²SCAN": 0.41, "HSE06": 0.4, "DD-PBE0": 0.4, "HISS": 0.41, "HSE06, relaxed": 0.41}, "barrier_eV": {"r²SCAN": 0.88, "HSE06": 0.89, "DD-PBE0": 0.89, "HISS": 0.94, "HSE06, relaxed": 0.9}, "barrier's_range_across_methods": {"eV": 0.06, "percent_of_their_mean": 7}, "zero-point_change_eV": -0.13, "rates": {"100 °C": {"prefactor_THz": 450.0, "log10_of_the_rate_per_second": {"r²SCAN": 2.8, "HSE06": 2.6, "DD-PBE0": 2.6, "HISS": 1.9, "HSE06, relaxed": 2.5}, "range_in_decades": 0.8, "H's_rate_over_D's": 6.2}, "250 °C": {"prefactor_THz": 100.0, "log10_of_the_rate_per_second": {"r²SCAN": 5.5, "HSE06": 5.4, "DD-PBE0": 5.4, "HISS": 4.9, "HSE06, relaxed": 5.3}, "range_in_decades": 0.6, "H's_rate_over_D's": 3.3}, "400 °C": {"prefactor_THz": 50.0, "log10_of_the_rate_per_second": {"r²SCAN": 7.1, "HSE06": 7.0, "DD-PBE0": 7.0, "HISS": 6.7, "HSE06, relaxed": 7.0}, "range_in_decades": 0.5, "H's_rate_over_D's": 2.5}}}, {"hop": "the proton moves to another O", "saddles_on_the_way": 1, "H_moves_Å": [3.22], "film's_change": {"furthest_move": "In by 0.98 Å", "move_over_0.5_Å": "2 In and 2 O", "bonds_broken": "3 In–O", "bonds_made": "4 In–O"}, "saddle": {"its_unstable_mode_moves_most": "H", "hydrogen": [{"nearest_O_Å": 1.182, "next_O_Å": 1.28, "between_those_O_Å": 2.46, "nearest_O's_metals": "In at 2.13 Å (5 O), In at 2.18 Å (5 O), In at 2.37 Å (7 O)", "Bader_charge_e": 0.59}], "atoms_within_3.5_Å_of_the_moving_H_xyz": "H 0.00 0.00 0.00; O -0.02 -1.02 0.60; O 0.18 1.10 -0.63; In 1.47 1.28 1.04; In -1.16 -1.72 -1.05; O 0.90 -1.70 -1.88; O -2.61 -0.24 -0.92; In 2.00 -2.11 0.05; In -1.65 1.41 -2.00; O 2.89 -0.27 0.92; In -0.29 -1.54 2.70; O 0.87 0.30 2.99; O -1.70 1.95 2.31; In -3.18 1.07 0.94", "imaginary_wavenumber_cm⁻¹": 910}, "end": {"hydrogen_is": "a hydroxyl", "hydrogen": [{"nearest_O_Å": 0.987, "next_O_Å": 1.78, "between_those_O_Å": 2.71, "nearest_O's_metals": "In at 2.24 Å (5 O), In at 2.36 Å (6 O), In at 2.37 Å (6 O)", "Bader_charge_e": 0.59}]}, "end_over_the_start_eV": {"r²SCAN": 0.56, "HSE06": 0.56, "DD-PBE0": 0.56, "HISS": 0.59, "HSE06, relaxed": 0.58}, "barrier_eV": {"r²SCAN": 0.96, "HSE06": 1.03, "DD-PBE0": 1.03, "HISS": 1.16, "HSE06, relaxed": 1.0}, "barrier's_range_across_methods": {"eV": 0.2, "percent_of_their_mean": 19}, "zero-point_change_eV": -0.15, "rates": {"100 °C": {"prefactor_THz": 1600.0, "log10_of_the_rate_per_second": {"r²SCAN": 2.2, "HSE06": 1.3, "DD-PBE0": 1.3, "HISS": -0.5, "HSE06, relaxed": 1.8}, "range_in_decades": 2.7, "H's_rate_over_D's": 4.7}, "250 °C": {"prefactor_THz": 430.0, "log10_of_the_rate_per_second": {"r²SCAN": 5.3, "HSE06": 4.7, "DD-PBE0": 4.7, "HISS": 3.4, "HSE06, relaxed": 5.0}, "range_in_decades": 1.9, "H's_rate_over_D's": 2.9}, "400 °C": {"prefactor_THz": 230.0, "log10_of_the_rate_per_second": {"r²SCAN": 7.1, "HSE06": 6.7, "DD-PBE0": 6.6, "HISS": 5.7, "HSE06, relaxed": 6.9}, "range_in_decades": 1.5, "H's_rate_over_D's": 2.3}}}]}, {"charge": "−1", "start": {"hydrogen_is": "H on metal", "hydrogen": [{"nearest_O_Å": 2.565, "its_metals": "In at 2.05 Å (4 O), In at 2.08 Å (5 O), In at 2.44 Å (5 O)", "Bader_charge_e": -0.53}]}, "search": "22 relaxations at neighbouring places, 12 NEBs and 17 saddles", "ionising": "It can give electrons to the conduction band, as it becomes a hydroxyl. In r²SCAN the lowest such way found has its top 1.08 eV over the start. That is only an upper bound, and has no rate, since the band lies well over its true edge at this k-point.", "hops": [{"hop": "H moves among the metals", "saddles_on_the_way": 1, "H_moves_Å": [2.43], "film's_change": {"furthest_move": "O by 1.45 Å", "move_over_0.5_Å": "6 O and 3 In", "bonds_broken": "3 In–O", "bonds_made": "6 In–O"}, "saddle": {"its_unstable_mode_moves_most": "O", "hydrogen": [{"nearest_O_Å": 2.499, "its_metals": "In at 1.79 Å (4 O), In at 2.16 Å (4 O)", "Bader_charge_e": -0.42}], "moving_O's_metals": "In at 2.06 Å (4 O), In at 2.08 Å (5 O), In at 2.17 Å (6 O)", "atoms_within_3.5_Å_of_the_moving_O_xyz": "O 0.00 0.00 0.00; In -1.51 1.03 -0.95; In 1.72 0.13 1.15; In -0.09 -2.09 -0.59; H 0.29 1.47 -2.07; O 1.92 -1.86 0.23; In 1.61 0.29 -2.29; O -2.31 -0.90 -1.35; O 0.19 -1.34 -2.55; O 1.29 2.12 1.58; O 0.78 -0.48 2.96; O -1.42 -2.60 0.97; O -1.69 3.04 -0.33", "imaginary_wavenumber_cm⁻¹": 82}, "end": {"hydrogen_is": "H on metal", "hydrogen": [{"nearest_O_Å": 2.383, "its_metals": "In at 1.76 Å (4 O), In at 2.14 Å (5 O)", "Bader_charge_e": -0.39}]}, "end_over_the_start_eV": {"r²SCAN": 0.25, "HSE06": 0.43, "DD-PBE0": 0.42, "HISS": 0.63, "HSE06, relaxed": 0.44}, "barrier_eV": {"r²SCAN": 0.6, "HSE06": 0.67, "DD-PBE0": 0.67, "HISS": 0.78, "HSE06, relaxed": 0.68}, "barrier's_range_across_methods": {"eV": 0.18, "percent_of_their_mean": 27}, "zero-point_change_eV": -0.02, "rates": {"100 °C": {"prefactor_THz": 40.0, "log10_of_the_rate_per_second": {"r²SCAN": 5.5, "HSE06": 4.5, "DD-PBE0": 4.6, "HISS": 3.0, "HSE06, relaxed": 4.4}, "range_in_decades": 2.5, "H's_rate_over_D's": 0.8}, "250 °C": {"prefactor_THz": 43.0, "log10_of_the_rate_per_second": {"r²SCAN": 7.9, "HSE06": 7.2, "DD-PBE0": 7.2, "HISS": 6.1, "HSE06, relaxed": 7.1}, "range_in_decades": 1.8, "H's_rate_over_D's": 0.9}, "400 °C": {"prefactor_THz": 45.0, "log10_of_the_rate_per_second": {"r²SCAN": 9.2, "HSE06": 8.6, "DD-PBE0": 8.7, "HISS": 7.8, "HSE06, relaxed": 8.6}, "range_in_decades": 1.4, "H's_rate_over_D's": 0.9}}}, {"hop": "H moves among the metals", "saddles_on_the_way": 1, "H_moves_Å": [4.27], "film's_change": {"furthest_move": "O by 1.14 Å", "move_over_0.5_Å": "3 O and 2 In", "bonds_broken": "2 In–O", "bonds_made": "3 In–O"}, "saddle": {"its_unstable_mode_moves_most": "H", "hydrogen": [{"nearest_O_Å": 2.143, "its_metals": "In at 1.77 Å (4 O), In at 2.01 Å (5 O)", "Bader_charge_e": -0.35}], "atoms_within_3.5_Å_of_the_moving_H_xyz": "H 0.00 0.00 0.00; In -1.36 -0.88 -0.73; In -0.34 1.25 1.54; O 0.68 -1.99 -0.39; O -1.82 1.34 -0.10; O 1.37 0.07 1.91; O 0.84 2.65 0.28; In 1.89 -1.85 1.32; In 2.07 1.89 -1.19; O 0.19 1.82 -2.55; O -1.63 0.00 2.73; In -0.83 3.02 -1.07; O -1.70 -0.66 -2.78; O 2.80 0.06 -1.85; In 1.81 -1.88 -2.14", "imaginary_wavenumber_cm⁻¹": 164}, "end": {"hydrogen_is": "H on metal", "hydrogen": [{"nearest_O_Å": 2.404, "its_metals": "In at 1.75 Å (4 O), In at 2.17 Å (5 O)", "Bader_charge_e": -0.4}]}, "end_over_the_start_eV": {"r²SCAN": -0.19, "HSE06": -0.14, "DD-PBE0": -0.14, "HISS": -0.09, "HSE06, relaxed": -0.13}, "barrier_eV": {"r²SCAN": 1.22, "HSE06": 1.31, "DD-PBE0": 1.3, "HISS": 1.52, "HSE06, relaxed": 1.32}, "barrier's_range_across_methods": {"eV": 0.3, "percent_of_their_mean": 23}, "zero-point_change_eV": -0.03, "rates": {"100 °C": {"prefactor_THz": 40.0, "log10_of_the_rate_per_second": {"r²SCAN": -2.8, "HSE06": -4.0, "DD-PBE0": -4.0, "HISS": -6.9, "HSE06, relaxed": -4.2}, "range_in_decades": 4.1, "H's_rate_over_D's": 0.9}, "250 °C": {"prefactor_THz": 42.0, "log10_of_the_rate_per_second": {"r²SCAN": 1.9, "HSE06": 1.0, "DD-PBE0": 1.1, "HISS": -1.0, "HSE06, relaxed": 0.9}, "range_in_decades": 2.9, "H's_rate_over_D's": 1.0}, "400 °C": {"prefactor_THz": 44.0, "log10_of_the_rate_per_second": {"r²SCAN": 4.5, "HSE06": 3.9, "DD-PBE0": 3.9, "HISS": 2.3, "HSE06, relaxed": 3.8}, "range_in_decades": 2.3, "H's_rate_over_D's": 1.0}}}], "notes": ["The search also has a saddle that r²SCAN converged from a structure to which HSE06 had carried a higher one."]}], "note_on_the_runs": "A run of rough relaxations has up to four, with the time of all and the steps of the longest.", "run_times": ["rough r²SCAN relaxations of a search, in our DFT code, 11 runs (181 atoms): 228 to 767 s each on 8 vCPUs (AMD EPYC).", "rough r²SCAN bands, with their saddles and descents, in our DFT code, 45 runs (181 atoms): 122 to 2,119 s each on 8 vCPUs (AMD EPYC).", "r²SCAN saddle search and single point, in our DFT code, 7 runs (181 atoms): 380 to 647 s each on 8 vCPUs (AMD EPYC, Intel Xeon).", "single points in HSE06, DD-PBE0, HISS, with the search for lower states, in our DFT code, 9 runs (181 atoms): 39 to 50 s each on one H200.", "HSE06 saddle search and single point, in our DFT code, 5 runs (181 atoms): 36 to 67 s each on one H200.", "r²SCAN relaxation and single point, in our DFT code, 5 runs (181 atoms): 298 to 390 s each on 8 vCPUs (AMD EPYC).", "HSE06 relaxation and single point, in our DFT code, 5 runs (181 atoms): 20 to 41 s each on one H200.", "the whole cell's rough r²SCAN force constants, by finite differences, in our DFT code, 6 runs (181 atoms): 230 to 291 s each on one H200.", "a rough r²SCAN saddle and its descents, in our DFT code (181 atoms): 530 s on 4 vCPUs (AMD EPYC).", "single points in HSE06, DD-PBE0, HISS, with the search for lower states, in our DFT code (181 atoms): 40 s on one H100.", "HSE06 saddle search and single point, in our DFT code (181 atoms): 31 s on one H100.", "the whole cell's rough r²SCAN force constants, by finite differences, in our DFT code, 2 runs (181 atoms): 227 to 232 s each on one H100.", "single points in r²SCAN, HSE06, DD-PBE0, HISS, with the search for lower states, in our DFT code, 2 runs (181 atoms): 49 to 54 s each on one H100."]}